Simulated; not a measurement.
{"formula": "RbCaInCl4", "space_group": "I4mm", "property": "band gap", "method": {"name": "HSE06, without phonons or spin–orbit coupling, but for the values that name the coupling", "program": "dft"}, "notes": ["HSE06's band edges were sought on its k-mesh, at points where the ground state's bands lie at or near their edges, and where its own levels pointed to a narrower gap. So a place that symmetry doesn't fix is usually taken from those bands, and is only rough.", "Coordinates of k are in the reciprocal axes of the conventional cell."], "values": {"band_gap_eV": 4.46, "gap_type": "direct", "valence_top_at": "near k = (0.52, 0, 0.05)", "conduction_bottom_at": "near k = (0.52, 0, 0.05)", "least_direct_gap_eV": 4.46, "band_gap_with_spin_orbit_eV": 4.42}, "structure": {"cell": {"a": 5.272, "c": 16.075}, "sites": [["Rb", "2a", 0, 0, 0], ["Ca", "2a", 0, 0, 0.3604], ["In", "2a", 0, 0, 0.71], ["Cl", "2a", 0, 0, 0.1946], ["Cl", "2a", 0, 0, 0.535], ["Cl", "4b", 0, 0.5, 0.3687]], "relaxed_in": "r²SCAN+rVV10", "starting_structure": "a calculated one from the Alexandria database"}, "ground_state": {"method": "r²SCAN+rVV10", "program": "dft", "energy_above_hull_meV_per_atom": 71, "band_gap_eV": 3.84, "magnetic_order": "none"}, "notes_on_the_results": {"notes": ["The conduction bands are as low at the zone-boundary point k = (0.5, 0, 0.5), to within 0.01 eV.", "The gap with spin–orbit coupling is HSE06's, less the 0.04 eV that the coupling takes from the gap in r²SCAN on this structure."], "on_the_method": {"known_error": "In our tests on ten ionic halides to which it gave 4 to 6 eV, HSE06 was 1.1 to 2.6 eV narrower than the measured band gap."}}, "run_times": {"this_property": ["HSE06 single point with band energies (7 atoms, 32 k-points, bands at 3 k-points): 10 s on 16 vCPUs (Intel Xeon).", "r²SCAN single point, 2 runs (7 atoms): 9 s (36 k-points) and 9 s (200 k-points) on 4 vCPUs (Intel Xeon).", "r²SCAN single point with band energies, 3 runs (7 atoms, 36 k-points): from 11 s (bands at 33 k-points) to 22 s (bands at 51 k-points) on 4 vCPUs (Intel Xeon), summing to 48 s.", "r²SCAN+SOC single point with band energies (7 atoms, 36 k-points, with a search for the band edges over many further k-points): 18 s on 16 vCPUs (Intel Xeon).", "Together these used 12 vCPU-minutes.", "Of these, the runs added for a study of the band edges with spin–orbit coupling (methods run: r²SCAN, r²SCAN+SOC) used 9.2 vCPU-minutes.", "A calculation may also rest on runs that weren't added for it."]}}